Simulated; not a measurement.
{"film": "amorphous Ga₂O₃", "defect": "an oxygen vacancy", "method": "Plane-wave PAW DFT in VASP 6.6.1, with the potentials In_d, Ga_d_GW, Zn, O and H, at 450 eV, in a periodic amorphous cell of about 72 metal atoms, made self-consistent at the one k-point (¼, ¼, ¼). Each run begins with a rough one in PBEsol, which in a charged cell gives a BRMIX warning, as it starts from neutral atoms. Every run is a single point at a structure that r²SCAN relaxed in our DFT code, in a cell that a learned potential had quenched. A defect's structure is a minimum from a search about one site. It needn't be the lowest there, nor its charge the stable one. The cell has one defect for about 100 O, and a uniform background cancels any charge. Its O are matched to the perfect film's by the least movement, which also names any vacant site, and a distance from the defect is from the nearest of that site and its H. r²SCAN and LAK are meta-GGAs, and HSE06 is a screened hybrid. A shift is a core electron's binding energy, as XPS sees it, less its element's mean in the perfect cell. An initial-state shift has no hole, and is that of the depth of r²SCAN's 1s level, for the metals too. A shift with the hole comes from the cost in total energy of taking an electron from one atom's O 1s, In 3d, Ga 2p or Zn 2p shell and out of the cell, while the valence electrons relax, without spin, and the atoms and the other core electrons are held. That cost less the 1s level's depth is set against its mean over eight O, or two atoms of that metal, drawn at random from the perfect cell, and the difference is added to the initial-state shift. A defect's cell is aligned with the perfect one on the levels of the half of the atoms that lie furthest from the defect. The atoms described are any hydroxyl's O, the nearest metal to any H on metal and, where electrons are trapped, the nearby metal or pair of metals whose spheres gain most s electrons in r²SCAN. Beside an H, those must also match the metals that hold the electrons in our DFT code. If that leaves no O or no metal, the most changed one is added, which is that within 4 Å whose 1s level the defect moves most, up or down. In, Ga and Zn count as bonded to O within 2.65, 2.35 and 2.5 Å, and to H within 2.45, 2.2 and 2.25, and H to O within 1.3.", "film's_making": "The film is modelled by 8 cubic, periodic and stoichiometric cells of 180 atoms, with no surface and no hydrogen of their own. A learned potential cooled each from a melt, at 10 K/ps from 1,900 to 700 K, at no pressure. r²SCAN relaxed the cells to zero pressure, though a cube keeps a shear stress of about 1 GPa, and aged them: it put a vacancy (neutral, and +2) or a proton at each O, or a hydride beside each metal atom, relaxed, undid that and relaxed again, and kept any form that was over 0.04 eV lower with no O–O or metal–metal bond. A wider search can still find lower ones. A sputtered or ALD film isn't made so, and its structure may differ.", "known_errors": "An initial-state shift can have the wrong sign beside a defect: in our first 450 or so defects, r²SCAN's hole added 0.4 to 1.0 eV at a hydroxyl, and took 0.3 to 1.0 eV from a metal with trapped electrons, 0.2 ± 0.1 from a hydride's metal and 0.1 ± 0.2 from an O beside a vacancy. Beside a charged defect that was alone, with no free carriers, the shifts would be roughly 0.2 eV higher for each positive charge and lower for each negative one, which can be 100% of them, and that isn't added. The few drawn atoms leave the zero of the shifts with a hole unsure by about 0.04 eV, or 8% of a shift of 0.5 eV. In five defects' cells, a cutoff of 600 eV or four k-points moved r²SCAN's shifts by at most 0.01 eV, or 2% of their mean size. Between gases, such shifts were within about 5% of those of PySCF with all electrons, though each metal had only two or three gases. No larger cell was tried, and no second code has repeated a film.", "lab_check": "Against hydroxyls' measured O 1s shifts in eight crystalline hydroxides and oxyhydroxides, r²SCAN's were 14% (0.16 eV) off on average, mostly too small, which passes our bar of 25%. LAK's and HSE06's were 12% off. In amorphous InGaZnO₄, ZnGa₂O₄ and ZnAl₂O₄, seven separations of O 1s from a metal's line, less the same in that metal's own oxide, were 92% (0.23 eV) off in r²SCAN, which misses that bar, though the sources themselves scatter by 0.1 to 0.3 eV. The shifts of metal–metal bonds in GaSe and InSe had the right sign and were 33% too small, but are too few for a test. No shift at a vacancy or a hydride was checked.", "series": "XPS shifts: oxygen vacancies in amorphous Ga₂O₃", "cell": {"name": "cell 8, site 83", "atoms_with_no_defect": "Ga72 O108", "side_Å": 12.96, "film's_density_g/cm³": 5.26}, "charge": "0", "metals_about_the_vacant_site_in_the_perfect_film": "Ga3", "atoms_within_4_Å_of_the_defect_or_described_below,_by_their_numbers_in_this_cell,_xyz_in_Å": "the vacant site: 0.00 0.00 0.00; Ga 10: 0.65 0.81 0.94; Ga 55: 0.66 0.18 -1.40; O 159: -0.21 -0.57 2.07; Ga 59: -1.11 -1.75 0.97; O 100: -0.45 2.27 1.36; O 81: 0.17 -2.71 0.04; O 148: 2.06 -1.12 -1.37; O 142: -0.54 -0.54 -2.67; O 146: -2.66 -0.91 0.38; O 162: 2.58 0.87 1.07; O 173: 0.40 1.79 -2.37; Ga 23: 2.02 -2.38 -0.02; Ga 4: -2.13 2.82 0.69; Ga 19: -3.34 -0.38 -1.32; O 93: -2.75 1.14 -2.07; Ga 67: -1.24 1.33 -3.18; O 161: 2.93 1.83 -1.76; O 129: 3.03 -2.03 1.45; Ga 71: -0.90 -0.57 3.78", "atoms": [{"line": "O 1s of atom 159", "is": "the most changed O within 4 Å", "neighbours_(and_how_many_O_each_metal_has)": "Ga at 1.84 Å (4 O), Ga at 1.86 Å (4 O), Ga at 1.98 Å (3 O)", "from_the_defect_Å": 2.16, "in_the_perfect_film": "Ga at 1.79 Å (4 O), Ga at 1.86 Å (5 O), Ga at 1.95 Å (5 O)", "moved_from_there_Å": 0.28, "initial-state_shift_in_r²SCAN_eV": 0.86, "of_which_the_change_from_the_perfect_film_eV": 0.73, "shift_with_the_hole_eV": {"r²SCAN": 0.74, "LAK": 0.74, "HSE06": 0.78}}, {"line": "Ga 2p of atom 10", "is": "a metal with a share of the trapped electrons", "neighbours": "O at 1.87, 1.94 and 1.98 Å; nearest metal Ga at 2.43 Å", "from_the_defect_Å": 1.41, "in_the_perfect_film": "O at 1.87, 1.91, 1.95, 1.96 and 2.04 Å; nearest metal Ga at 2.87 Å", "moved_from_there_Å": 0.6, "s_electrons_gained_in_r²SCAN": 0.13, "initial-state_shift_in_r²SCAN_eV": 0.4, "of_which_the_change_from_the_perfect_film_eV": 0.29, "shift_with_the_hole_eV": {"r²SCAN": -0.02, "LAK": -0.04, "HSE06": -0.03}}, {"line": "Ga 2p of atom 55", "is": "a metal with a share of the trapped electrons", "neighbours": "O at 1.89, 1.90 and 1.91 Å; nearest metal Ga at 2.43 Å", "from_the_defect_Å": 1.56, "in_the_perfect_film": "O at 1.82, 1.85, 1.85 and 1.87 Å; nearest metal Ga at 2.82 Å", "moved_from_there_Å": 0.28, "s_electrons_gained_in_r²SCAN": 0.1, "initial-state_shift_in_r²SCAN_eV": 0.07, "of_which_the_change_from_the_perfect_film_eV": 0.19, "shift_with_the_hole_eV": {"r²SCAN": -0.36, "LAK": -0.38, "HSE06": -0.39}}], "other_atoms_within_4_Å": {"columns": "the atom (and its neighbours), its distance from the defect in Å, its initial-state shift in r²SCAN, and the change in that from the perfect film, in eV", "rows": ["Ga 59 (4 O, was 5 O) 2.29 0.69 0.61", "O 100 (Ga3) 2.68 0.23 0.06", "O 81 (Ga3) 2.71 0.60 0.34", "O 148 (Ga3) 2.72 0.35 -0.12", "O 142 (Ga3) 2.78 -0.02 0.13", "O 146 (Ga3) 2.83 0.99 0.34", "O 162 (Ga3) 2.93 -0.09 0.15", "O 173 (Ga3) 3.00 -0.23 -0.09", "Ga 23 (4 O) 3.12 0.10 0.09", "Ga 4 (4 O) 3.60 0.15 0.00", "Ga 19 (4 O) 3.61 0.42 0.11", "O 93 (Ga3) 3.63 -0.30 0.07", "Ga 67 (5 O) 3.67 -0.32 0.02", "O 161 (Ga3) 3.88 0.18 -0.09", "O 129 (Ga3) 3.93 0.08 -0.01", "Ga 71 (4 O) 3.93 0.58 0.47"]}, "initial-state_shifts_in_r²SCAN_of_the_cell's_107_O": {"mean_change_from_the_perfect_film_of_the_11_within_4_Å_eV": 0.14, "greatest_eV": {"here": 0.99, "at_the_same_sites_in_the_perfect_film": 0.71}, "number_over_+0.8_eV": {"here": 2, "at_the_same_sites_in_the_perfect_film": 0}}, "mean_seconds_for_one_hole_on_16_vCPUs,_with_the_last_two_starting_from_r²SCAN's_orbitals": {"the start in PBEsol": 258, "r²SCAN": 347, "LAK": 347, "HSE06": 2419}, "run_times": ["r²SCAN ground state, with core levels and field gradients, in VASP, 2 runs (179 to 180 atoms): 566 to 736 s each on 16 vCPUs (AMD EPYC).", "single points with a core hole in r²SCAN, then LAK, then HSE06, in VASP, 3 runs (179 atoms): 2,731 to 4,553 s each on 16 vCPUs (AMD EPYC, Intel Xeon).", "LAK ground state, with core levels and field gradients, in VASP (179 atoms): 688 s on 16 vCPUs (AMD EPYC).", "HSE06 ground state, with core levels and field gradients, in VASP (179 atoms): 3,824 s on 16 vCPUs (AMD EPYC)."]}